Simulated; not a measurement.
{"formula": "CoRhIr4", "space_group": "Cmc2_1", "property": "magnetic ground state among collinear orders", "method": {"name": "r²SCAN", "program": "dft", "known_error": "On metals of V to Ni other than oxides and halides in our tests, it told rightly whether a magnet has a net moment or is an antiferromagnet in 82 of 96, made strong magnets' net moments 14% too large on average, and gave moments to 13 of 22 that have no magnetic order. Its competing phases and elements may have used any of our builds. Put on one zero, their energies agreed within 0.13 meV per atom in nine of ten, but about one magnetic run in fifty ended in another state."}, "notes": ["The moments are spins alone, and a site's is that within a sphere whose radius is about 0.4 of its atom's shortest bond.", "A label such as Ir1 counts that element's sites, in the structure's order.", "The values with spin–orbit coupling rest on a further run, with no atom moved and the spins started along c. All the others leave it out.", "r²SCAN puts the magnetic metals Cr, Fe and Co too low in energy beside many of their compounds, so one that has been made can seem unstable, most of all where that element is among its competing phases.", "Plain r²SCAN's moments in the antiferromagnetic metals that we tested were about right where the measured ones are large, but 1 to 2 μB too high where those are about 2 μB or less. Plain r²SCAN also gives moments, small or large, to many metals that have no magnetic order."], "caution": "Some of these results are doubtful; see the notes after them.", "values": {"magnetic_order": "antiferromagnetic", "kind_of_order_is_decided_in_this_method": true, "net_moment_μB_per_formula_unit": 0.0, "site_moments_μB": {"Co": [2.13, -2.13], "Rh": [0.31, -0.31, 0.12, -0.12], "Ir1": [0.1, -0.1, 0.04, -0.04], "Ir2": [0.19, -0.19], "Ir3": [0.17, -0.17], "Ir4": [0.23, -0.23, 0.2, -0.2]}, "with_spin_orbit": {"sizes_of_spin_moments_μB": {"Co": 2.11, "Rh": {"from": 0.12, "to": 0.3}, "Ir": {"from": 0.04, "to": 0.21}}}, "without_it_on_the_same_k_points": {"sizes_of_spin_moments_μB": {"Co": 2.13, "Rh": {"from": 0.11, "to": 0.31}, "Ir": {"from": 0.04, "to": 0.23}}}, "list_of_orders": [{"order": "the ground state's order (spins opposed in none of the Co–Co pairs at 2.70 Å, half at 5.10 Å, half at 6.44 Å and all at 7.11 Å)", "energy_meV_per_magnetic_atom": -33}, {"order": "spins opposed in none of the Co–Co pairs at 2.70 Å, none at 5.10 Å, all at 6.44 Å and all at 7.11 Å", "energy_meV_per_magnetic_atom": -33}, {"order": "spins opposed in none of the Co–Co pairs at 2.70 Å, all at 5.10 Å, none at 6.44 Å and all at 7.11 Å", "energy_meV_per_magnetic_atom": -17.1}, {"order": "spins opposed in none of the Co–Co pairs at 2.70 Å, half at 5.10 Å, half at 6.44 Å and none at 7.11 Å", "energy_meV_per_magnetic_atom": -2.4}, {"order": "parallel spins", "energy_meV_per_magnetic_atom": 0}, {"order": "spins opposed in all of the Co–Co pairs at 2.70 Å, half at 5.10 Å, half at 6.44 Å and half at 7.11 Å", "energy_meV_per_magnetic_atom": 84}]}, "structure": {"cell": {"a": 2.696, "b": 13.957, "c": 8.749}, "sites": [["Co", "4a", 0, 0.1688, 0], ["Rh", "4a", 0, 0.2782, 0.2493], ["Ir", "4a", 0, 0.0558, 0.7503], ["Ir", "4a", 0, 0.1671, 0.497], ["Ir", "4a", 0, 0.3871, 0.7475], ["Ir", "4a", 0, 0.4953, 0.5002]], "relaxed_in": "r²SCAN", "starting_structure": "a calculated one from the Alexandria database"}, "ground_state": {"method": "r²SCAN", "program": "dft", "energy_above_hull_meV_per_atom": 46}, "notes_on_the_results": {"notes": ["By their coarse meshes of k-points, the list's energies can be several meV off.", "Spins are parallel out to 2.70 Å, and opposed in half of the Co–Co pairs at 5.11 Å and in none at 5.39 Å.", "This is the lowest state found from 12 collinear starts. The list's distances and energies, per Co, are from rougher runs with fewer k-points, on the structure relaxed from parallel spins. With the two compared states relaxed and with the full k-points, this state lies 36 meV per Co below parallel spins. The list leaves out further states, from −0.1 up."]}}